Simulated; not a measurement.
{"formula": "CsPbBr3", "space_group": "Pnma", "property": "the electronic and static permittivities, Born charges and optical vibrations at Γ", "method": {"name": "the dielectric response, starting from the crystal as relaxed in r²SCAN0", "program": "our DFT code", "run_in": "r²SCAN0", "by_quantity": ["birefringence: r²SCAN0, of the electrons alone, at long wavelengths; in size", "refractive index: r²SCAN0, of the electrons alone, at long wavelengths"], "in_general": "Perturbation theory gives the electronic permittivity and, except in most magnets, the Born charges. Where it can't take the ground state's functional, another stands in. Harmonic vibrations give the ions' part. Against measurements, r²SCAN's electronic permittivity was typically 5% off (HSE06's 2%), at worst 31% high or 66% low, and the top frequency 3%. Across 120 crystals, r²SCAN's static permittivity was typically 4% off below 20, and 21% above. Our DFT code gives the electrons' response and force constants. A repeat uses VASP. Our own scripts take slopes where runs give only forces or Berry phases, impose symmetry and sum rules, find the modes, and apply Gonze and Lee's formulas.", "caveats": ["Our DFT code calculated the response to a field and the vibrations at Γ by perturbation theory in r²SCAN0, for the relaxed crystal. The force constants come from a coarser k-mesh than usual, and are corrected by the change that r²SCAN shows between the two. The field's k-mesh was a little too coarse. So the response is corrected by two thirds of the change that r²SCAN shows from that mesh to a converged one, since HSE06's electronic permittivity changed by about that share in our tests."]}, "values": {"electronic_permittivity": 3.75, "static_permittivity": 25.4, "refractive_index": 1.936, "birefringence": 0.032, "lowest_optical_vibration_at_Γ_in_cm⁻¹": 22, "highest_vibration_at_Γ_without_the_longitudinal_shift_in_cm⁻¹": 155, "highest_vibration_at_Γ_with_the_longitudinal_shift_in_cm⁻¹": 155}, "structure": {"cell": {"a": 8.439, "b": 11.78, "c": 8.113}, "sites": [["Cs", "4c", 0.0614, 0.25, 0.4816], ["Pb", "4a", 0, 0, 0], ["Br", "4c", 0.49, 0.25, 0.5698], ["Br", "8d", 0.2029, 0.5363, 0.6996]], "relaxed_in": "r²SCAN0", "starting_structure": "a measured one from the Crystallography Open Database"}, "notes_on_the_results": {"notes": ["Our DFT code calculated the response to a field and the vibrations at Γ by perturbation theory in r²SCAN0, for the relaxed crystal. The force constants come from a coarser k-mesh than usual, and are corrected by the change that r²SCAN shows between the two. The field's k-mesh was a little too coarse. So the response is corrected by two thirds of the change that r²SCAN shows from that mesh to a converged one, since HSE06's electronic permittivity changed by about that share in our tests. Uncorrected, its mean is 3.66.", "Electronic permittivity ε∞, with the ions held: 3.76 along a, 3.81 along b and 3.68 along c, with a mean of 3.75. Well below the gap and above the vibrations, the mean gives a refractive index of 1.936, and the birefringence is 0.032.", "Born charges in e, as means over directions: Cs +1.27, Pb +3.97, Br1 −1.77 (principal values −3.77, −0.82 and −0.71), Br2 −1.74 (principal values −3.64, −0.80 and −0.77).", "Static permittivity, with the ions free and the cell held: 27.0 along a, 24.9 along b and 24.4 along c, with a mean of 25.4. Of the 21.7 that the ions add to the mean, 5.65 comes from the vibration at 58 cm⁻¹ (kinetic energy 80% Br and 11% Pb), 4.25 from that at 58 cm⁻¹ (75% Br and 23% Pb) and 3.29 from that at 57 cm⁻¹ (82% Br). The lowest vibration that adds 0.1 or more is at 27 cm⁻¹ (61% Pb and 38% Br), and adds 0.24. The polar vibrations' mean frequency, weighted by what each adds and taken over inverse squares, is 52 cm⁻¹.", "Optical vibrations at Γ, without the longitudinal shift, run from 22 to 155 cm⁻¹, and number 57. The lowest one's kinetic energy is 41% Br, 39% Pb and 19% Cs, and the highest one's 100% Br. With the field that a long polar wave brings, the polar vibrations reach 148 cm⁻¹ at most, so the highest frequency is still the 155 of one that isn't polar."]}, "run_times": {"this_calculation": ["Our DFT code, r²SCAN0 DFPT Γ-point phonons with their ground state (20 atoms, 4 k-points): 40 min on 32 vCPUs (AMD EPYC).", "Our DFT code, r²SCAN DFPT Γ-point phonons with their ground state, 2 runs (20 atoms): 2.2 min (4 k-points) and 11 min (24 k-points) on 16 vCPUs.", "Our DFT code, r²SCAN0 single point (20 atoms, 8 k-points): 2.2 min on 16 vCPUs (AMD EPYC).", "Our DFT code, r²SCAN0 DFPT permittivity and Born charges with their ground state (20 atoms, 8 k-points): 14 min on 32 vCPUs (Intel Xeon).", "Our DFT code, r²SCAN DFPT permittivity and Born charges with their ground state, 2 runs (20 atoms): 98 s (8 k-points) and 5.3 min (24 k-points, 600-point k-mesh for the field's response in a reduced basis) on 16 vCPUs (AMD EPYC).", "Together these used 35 vCPU-hours."]}}